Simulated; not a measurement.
{"formula": "ZnAu2F8", "space_group": "P2_1/c", "property": "Seebeck coefficient against doping and temperature", "of": {"carriers": "electrons"}, "method": {"name": "Boltzmann equation at a constant relaxation time, on HSE06's bands with spin–orbit coupling, as our own script fitted them to its levels and r²SCAN's", "program": "The DFT code and BoltzTraP2 26.3.1", "known_error": "In our only tests with gaps over 1 eV in r²SCAN, on three oxides and TiCoSb, whose gaps reach 2.2 eV, it fell short of all 14 measured coefficients, typically by a third. Our checks add no k-points between the lines that a note describes, so a value can occasionally be off by several times what they show, above all where many bands cross near an edge, as in a supercell."}, "notes": ["Each mass is that of one parabolic band with as many electrons and the same conductivity or Seebeck coefficient.", "While one sign of carrier conducts, the coefficient depends on how the relaxation time changes with energy, and not on its length. The second set of values has scattering in proportion to the density of states, which in doped crystals missed measurements by more, nearly always falling short, and sometimes had the wrong sign.", "The highest power factor is sought among the dopings of 10¹⁷ to 10²¹ per cm³ that give the coefficient the carriers' own sign, and leave the Fermi level within 0.5 eV of the gap.", "Doping only moves the Fermi level in the static crystal's bands, which is crude at 10²¹ per cm³. Phonon drag and polarons are left out, and whether the crystal can be so doped or so heated isn't calculated.", "The remaining notes are on the crystal's structure and ground state.", "In our tests on compounds of Rh, Ir, Pd, Pt or Au with oxygen or a halogen, the gap in r²SCAN was typically 30 to 50% narrower than HSE06's, which may itself be too wide."], "caution": "Some of these results are doubtful; see the notes after them.", "values": {"net_doping_per_cm3": [1e+18, 1e+19, 1e+20, 1e+21], "seebeck_coefficient_microvolt_per_K": {"300 K": [-650, -453, -262, -99], "600 K": [-737, -539, -342, -151], "900 K": [-773, -575, -377, -180]}, "seebeck_coefficient_with_scattering_by_density_of_states_microvolt_per_K": {"300 K": [-579, -382, -196, -76], "600 K": [-688, -490, -295, -123], "900 K": [-736, -538, -340, -151]}, "seebeck_coefficient_by_axis_microvolt_per_K": {"best conducting": {"300 K": [-654, -456, -265, -102], "600 K": [-740, -542, -345, -154], "900 K": [-776, -578, -379, -182]}, "second": {"300 K": [-647, -450, -258, -96], "600 K": [-733, -534, -337, -148], "900 K": [-769, -571, -373, -176]}, "third": {"300 K": [-583, -385, -192, null], "600 K": [null, null, null, null], "900 K": [null, null, null, null]}}, "conductivity_over_relaxation_time_1e18_per_ohm_m_s": {"300 K": [0.018, 0.18, 1.7, 17], "600 K": [0.016, 0.16, 1.6, 16], "900 K": [0.015, 0.15, 1.5, 14]}, "conductivity_over_relaxation_time_by_axis_1e18_per_ohm_m_s": {"best conducting": {"300 K": [0.035, 0.35, 3.5, 34], "600 K": [0.033, 0.33, 3.3, 32], "900 K": [0.03, 0.3, 3.0, 29]}, "second": {"300 K": [0.017, 0.17, 1.7, 16], "600 K": [0.015, 0.15, 1.5, 14], "900 K": [0.013, 0.13, 1.3, 12]}, "third": {"300 K": [0.001, 0.01, 0.089, null], "600 K": [null, null, null, null], "900 K": [null, null, null, null]}}, "fermi_level_above_the_conduction_band_bottom_eV": {"300 K": [-0.12, -0.07, 0.0, 0.1], "600 K": [-0.31, -0.19, -0.07, 0.08], "900 K": [-0.52, -0.34, -0.16, 0.04]}, "conductivity_mass_in_electron_masses": {"300 K": [1.6, 1.6, 1.6, 1.7], "600 K": [1.7, 1.7, 1.7, 1.8], "900 K": [1.9, 1.9, 1.9, 2.0]}, "seebeck_mass_in_electron_masses": {"300 K": [3.4, 3.4, 3.5, 3.6], "600 K": [3.3, 3.3, 3.3, 3.1], "900 K": [2.9, 2.9, 2.9, 2.7]}, "highest_power_factor_over_relaxation_time_1e10_W_per_m_K2_s": {"300 K": 18, "600 K": 36, "900 K": 45}, "doping_at_that_power_factor_per_cm3": {"300 K": 6e+20, "600 K": 8e+20, "900 K": 1e+21}, "seebeck_coefficient_at_that_power_factor_microvolt_per_K": {"300 K": -134, "600 K": -170, "900 K": -183}, "gap_of_these_bands_eV": 3.85}, "structure": {"cell": {"a": 5.517, "b": 5.509, "c": 10.777, "beta": 109.73}, "sites": [["Zn", "2a", 0, 0, 0], ["Au", "4e", 0.3673, 0.2057, 0.3367], ["F", "4e", 0.0674, 0.1004, 0.1914], ["F", "4e", 0.1657, 0.2052, 0.4561], ["F", "4e", 0.329, 0.6902, 0.5199], ["F", "4e", 0.4357, 0.7006, 0.2783]], "relaxed_in": "r²SCAN", "starting_structure": "a measured one from the Crystallography Open Database"}, "ground_state": {"method": "r²SCAN", "program": "dft", "energy_above_hull_meV_per_atom": 0, "magnetic_order": "none"}, "notes_on_the_results": {"notes": ["The bands are r²SCAN's, corrected by a fit to HSE06's own levels at 36 k-points. Near the edges the fit misses a point that is left out of it by about 6 meV, on average.", "The bands have a gap of 3.85 eV, against a gap of 2.22 eV in r²SCAN with spin–orbit coupling.", "Within 0.3 eV of their bottom, the conduction bands have minima at the zone-boundary point k = (0.5, 0, 0) (one valley) and at the zone-boundary point k = (0.5, 0.5, 0) (one valley, 0.05 eV higher). Here k is in the reciprocal axes of the conventional cell. Valleys with a barrier of under 15 meV between them count as one. Where two bands cross, the interpolation can make the crossing look like a valley.", "The sums count the calculated bands' states within 1.2 eV of the band edges, with BoltzTraP2's limit on the Fermi function's argument (fd._FD_XMAX) set to 60. For the second set, our script finds the mean squared velocity at each energy in bins of 0.005 meV, on up to eight randomly shifted k-meshes.", "BoltzTraP2 interpolated the bands from 971 k-points that symmetry leaves distinct, and misses further points near the edges by about 1 meV. The crystal's lattice planes lie up to 10.1 Å apart, so each k-point near a band edge was put on a line of 16 across the zone, at right angles to those planes. As a check, the sums were repeated with lines of half as many, and with a Fourier series that is smoother from one line to the next, each time with other random shifts. That changes the given tables of Seebeck coefficients and conductivities by 2% or less, with a coefficient's size taken as at least 86 μV/K and at most 500. The values along an axis are null wherever it conducts under 2% as well as the best, since the fit's errors of a few meV can exceed the bands' own dispersion along it.", "The values without an axis are for grains of all orientations side by side. In so low a symmetry the axes are the conductivity's principal ones, which are found anew at each doping and temperature. It can conduct under 5% as well along the third as it does at best, so the coefficient there is of little use.", "The remaining notes are on the crystal's structure and ground state.", "Learned potentials relaxed some other structures of this formula and put them higher, and DFT didn't calculate them, so one may still be lower."]}, "run_times": {"this_property": ["r²SCAN+SOC single point with band energies, 6 runs (22 atoms, 36 k-points): from 14 s (bands at 6 k-points) to 59 s (bands at 60 k-points) on 16 vCPUs (AMD EPYC), summing to 3.8 min.", "Gaussian-process model of a hybrid's correction to the bands, 3 runs: 2 s each on 4 vCPUs, summing to 6 s.", "HSE06+SOC single point with band energies, 4 runs (22 atoms, 12 k-points, light settings): from 65 s (bands at 6 k-points) to 88 s (bands at 9 k-points) on 32 vCPUs (AMD EPYC), summing to 5.0 min.", "r²SCAN+SOC single point with band energies, 11 runs (22 atoms, 36 k-points): from 49 s to 3.0 min (both of those: bands at 71 k-points) on 16 vCPUs (Intel Xeon), summing to 20 min.", "BoltzTraP2, band interpolation and Boltzmann transport, 3 runs (22 atoms, 16 bands): from 26 s (495 irreducible k-points) to 34 s (971 irreducible k-points) on 4 vCPUs (AMD EPYC), summing to 94 s.", "BoltzTraP2, band interpolation and search for valleys (22 atoms, 16 bands, 192 irreducible k-points): 3 s on 4 vCPUs (AMD EPYC).", "Together these used 9.2 vCPU-hours."]}}